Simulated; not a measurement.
{"formula": "CuCr(PO4)2", "space_group": "P2_1/m", "property": "altermagnetism and spin splitting", "method": {"name": "r²SCAN+U (U = 3 eV on Cu and 1 eV on Cr)", "program": "dft", "known_error": "Its classing of a given order agreed with a second analysis for all 137 antiferromagnets in our tests, so it is as sure as the calculated order and structure."}, "notes": ["The remaining notes are on the crystal's structure and ground state.", "In our tests on ten oxides and oxychlorides of divalent Cu, the gap in r²SCAN with a U missed measured ones by 0.4 eV on average, and was from 1.0 too narrow to 0.4 too wide.", "r²SCAN+U can choose the wrong magnetic order, or give one to a crystal that really has none."], "values": {"is_altermagnet": false, "largest_spin_moment_within_a_sphere_μB": 1.86}, "structure": {"cell": {"a": 4.742, "b": 5.759, "c": 9.742, "beta": 92.59}, "sites": [["Cu", "2e", 0.0928, 0.25, 0.2159], ["Cr", "2e", 0.4422, 0.25, 0.7201], ["P", "2e", 0.5912, 0.25, 0.4114], ["P", "2e", 0.8884, 0.25, 0.904], ["O", "2e", 0.1964, 0.25, 0.8707], ["O", "2e", 0.2741, 0.25, 0.3903], ["O", "2e", 0.6802, 0.25, 0.5629], ["O", "2e", 0.8533, 0.25, 0.0565], ["O", "4f", 0.2851, 0.5513, 0.1711], ["O", "4f", 0.2768, 0.5337, 0.6619]], "relaxed_in": "r²SCAN+U (U = 3 eV on Cu and 1 eV on Cr)", "starting_structure": "a calculated one from the Alexandria database"}, "ground_state": {"method": "r²SCAN+U", "program": "dft", "energy_above_hull_meV_per_atom": 64, "magnetic_order": "antiferromagnetic"}, "notes_on_the_results": {"notes": ["In the calculated order, spins are parallel out to 3.66 Å, and opposed in all of the Cr–Cu pairs at 3.91 Å and in all of the Cr–Cr pairs at 4.74 Å. The real crystal's pattern can be another.", "It isn't an altermagnet, since a translation takes one spin's atoms to the other's, which makes the two spins' bands the same at every k-point. None of the orders that were searched is one."]}}